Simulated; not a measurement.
{"series": "The ions of RhClₙBr, in the gas", "what_changes": "the number of Cl ligands, n", "about": "These values are gathered from the members' own records, and the series may have further members that aren't given here. A pair of members is compared in the methods that have both. The methods disagree on it if two put it in opposite orders, each by more than any stated margin, and it's otherwise too close to tell if one is within that margin. Signs are counted likewise. A percentage is null where the mean size is within the margin. Agreement between methods doesn't show that they're right.", "quantities": [{"quantity": "the vertical ionisation energy, in eV", "methods_and_checks": ["Single points in PySCF, in a triple-zeta basis with diffuse functions (quadruple zeta for CCSD(T)), on ωB97X-D3(BJ) structures, with a shared spin–orbit shift and, unless the value is vertical, zero-point energy. A member may never have been made. The check that follows covers only the members that are marked as within it. On 24 measured vertical ionisation energies of transition metals' compounds (d⁰ and d¹⁰ halides and oxides, metallocenes and two carbonyls), ωB97M-V is off by a mean of 0.22 eV (2.3%), which passes the limit of 5% that was set beforehand, as do its trends."], "members": [{"member": "RhBr", "note": "The spin–orbit shift, which is only rough for a transition metal's ions, is 0.16 eV for this value.", "ωB97M-V": 8.8, "PBE0-D3(BJ)": 8.69, "r²SCAN-D4": 8.59, "B2GP-PLYP-D3(BJ)": 8.83, "CCSD(T)": 8.78}, {"member": "RhClBr", "ωB97M-V": 10.15, "PBE0-D3(BJ)": 9.73, "r²SCAN-D4": 9.42, "B2GP-PLYP-D3(BJ)": 9.9, "CCSD(T)": 9.9}, {"member": "RhCl2Br", "note": "The methods disagree on the spin of RhCl2Br: the triplet is lower in PBE0-D3(BJ) and r²SCAN-D4, by up to 0.27 eV. The relaxed RhCl2Br is taken as the singlet in every method. The methods disagree on the spin of RhCl2Br: the quintet is lower in r²SCAN-D4, by up to 0.03 eV. The relaxed RhCl2Br is taken as the singlet in every method.", "ωB97M-V": 10.0, "PBE0-D3(BJ)": 9.7, "r²SCAN-D4": 9.42, "B2GP-PLYP-D3(BJ)": 9.54, "CCSD(T)": 9.77}], "agreement": {"margin": 0.05, "all methods": {"on_each_member's_sign": {"agree": 3, "disagree": 0}, "on_each_pair's_order": {"agree": 2, "disagree": 0, "too_close_to_tell": 1}}, "PBE0-D3(BJ) against ωB97M-V": {"on_each_member's_sign": {"agree": 3, "disagree": 0}, "on_each_pair's_order": {"agree": 2, "disagree": 0, "too_close_to_tell": 1}, "mean_difference": -0.277, "mean_absolute_difference_as_percent_of_the_mean_size": 2.9, "mean_absolute_difference_in_changes_between_members_as_percent_of_their_mean_size": 23.0}, "r²SCAN-D4 against ωB97M-V": {"on_each_member's_sign": {"agree": 3, "disagree": 0}, "on_each_pair's_order": {"agree": 2, "disagree": 0, "too_close_to_tell": 1}, "mean_difference": -0.507, "mean_absolute_difference_as_percent_of_the_mean_size": 5.3, "mean_absolute_difference_in_changes_between_members_as_percent_of_their_mean_size": 38.5}, "B2GP-PLYP-D3(BJ) against ωB97M-V": {"on_each_member's_sign": {"agree": 3, "disagree": 0}, "on_each_pair's_order": {"agree": 3, "disagree": 0}, "mean_difference": -0.227, "mean_absolute_difference_as_percent_of_the_mean_size": 2.6, "mean_absolute_difference_in_changes_between_members_as_percent_of_their_mean_size": 36.3}, "CCSD(T) against ωB97M-V": {"on_each_member's_sign": {"agree": 3, "disagree": 0}, "on_each_pair's_order": {"agree": 3, "disagree": 0}, "mean_difference": -0.167, "mean_absolute_difference_as_percent_of_the_mean_size": 1.7, "mean_absolute_difference_in_changes_between_members_as_percent_of_their_mean_size": 17.0}}}, {"quantity": "the adiabatic ionisation energy, in eV", "methods_and_checks": ["Single points in PySCF, in a triple-zeta basis with diffuse functions (quadruple zeta for CCSD(T)), on ωB97X-D3(BJ) structures, with a shared spin–orbit shift and, unless the value is vertical, zero-point energy. A member may never have been made. Each ion has the lowest form that any start reached. Other isomers weren't searched for, and may lie lower. The check that follows covers only the members that are marked as within it. On 23 measured adiabatic ionisation energies of transition metals' compounds (small oxides, carbonyls, Cp compounds and three monofluorides), ωB97M-V is off by a mean of 0.22 eV (2.9%), which passes the limit of 5% that was set beforehand, as do its trends."], "members": [{"member": "RhBr", "note": "The spin–orbit shift, which is only rough for a transition metal's ions, is 0.16 eV for this value.", "ωB97M-V": 8.78, "PBE0-D3(BJ)": 8.65, "r²SCAN-D4": 8.55, "B2GP-PLYP-D3(BJ)": 8.74, "CCSD(T)": 8.72}, {"member": "RhClBr", "note": "The methods disagree on the spin of RhClBr⁺: the quintet is lower in PBE0-D3(BJ) and r²SCAN-D4, by up to 0.18 eV. The relaxed RhClBr⁺ is taken as the triplet in every method. In r²SCAN-D4 the adiabatic ionisation energy is above the vertical one, by up to 0.20 eV in electronic energy, which a method's own lowest structures and states couldn't give. These are single points on ωB97X-D3(BJ)'s, so at least one of the two values is poor there. Its own record has more doubts.", "ωB97M-V": 9.96, "PBE0-D3(BJ)": 9.81, "r²SCAN-D4": 9.61, "B2GP-PLYP-D3(BJ)": 9.75, "CCSD(T)": 9.78}, {"member": "RhCl2Br", "note": "The methods disagree on the spin of RhCl2Br: the triplet is lower in PBE0-D3(BJ) and r²SCAN-D4, by up to 0.27 eV. The relaxed RhCl2Br is taken as the singlet in every method. The methods disagree on the spin of RhCl2Br: the quintet is lower in r²SCAN-D4, by up to 0.03 eV. The relaxed RhCl2Br is taken as the singlet in every method. Its own record has more doubts.", "ωB97M-V": 10.01, "PBE0-D3(BJ)": 9.51, "r²SCAN-D4": 9.14, "B2GP-PLYP-D3(BJ)": 9.46, "CCSD(T)": 9.71}], "agreement": {"margin": 0.05, "all methods": {"on_each_member's_sign": {"agree": 3, "disagree": 0}, "on_each_pair's_order": {"agree": 2, "disagree": 0, "too_close_to_tell": 1}}, "PBE0-D3(BJ) against ωB97M-V": {"on_each_member's_sign": {"agree": 3, "disagree": 0}, "on_each_pair's_order": {"agree": 2, "disagree": 0, "too_close_to_tell": 1}, "mean_difference": -0.26, "mean_absolute_difference_as_percent_of_the_mean_size": 2.7, "mean_absolute_difference_in_changes_between_members_as_percent_of_their_mean_size": 30.1}, "r²SCAN-D4 against ωB97M-V": {"on_each_member's_sign": {"agree": 3, "disagree": 0}, "on_each_pair's_order": {"agree": 2, "disagree": 0, "too_close_to_tell": 1}, "mean_difference": -0.483, "mean_absolute_difference_as_percent_of_the_mean_size": 5.0, "mean_absolute_difference_in_changes_between_members_as_percent_of_their_mean_size": 52.0}, "B2GP-PLYP-D3(BJ) against ωB97M-V": {"on_each_member's_sign": {"agree": 3, "disagree": 0}, "on_each_pair's_order": {"agree": 2, "disagree": 0, "too_close_to_tell": 1}, "mean_difference": -0.267, "mean_absolute_difference_as_percent_of_the_mean_size": 2.8, "mean_absolute_difference_in_changes_between_members_as_percent_of_their_mean_size": 41.5}, "CCSD(T) against ωB97M-V": {"on_each_member's_sign": {"agree": 3, "disagree": 0}, "on_each_pair's_order": {"agree": 2, "disagree": 0, "too_close_to_tell": 1}, "mean_difference": -0.18, "mean_absolute_difference_as_percent_of_the_mean_size": 1.9, "mean_absolute_difference_in_changes_between_members_as_percent_of_their_mean_size": 19.5}}}, {"quantity": "the adiabatic electron affinity, in eV", "methods_and_checks": ["Single points in PySCF, in a triple-zeta basis with diffuse functions (quadruple zeta for CCSD(T)), on ωB97X-D3(BJ) structures, with a shared spin–orbit shift and, unless the value is vertical, zero-point energy. A member may never have been made. Each ion has the lowest form that any start reached. Other isomers weren't searched for, and may lie lower. The check that follows covers only the members that are marked as within it. On 36 measured adiabatic electron affinities of transition metals' compounds (mostly oxides and carbonyls, with only two halides), ωB97M-V is off by a mean of 0.20 eV (9.8%), which passes the limit of 12% that was set beforehand, as do its trends."], "members": [{"member": "RhBr", "note": "In the reference determinant of CCSD(T), RhBr⁻ is a mixture of spins (⟨S²⟩ is 1.49, against 0.75 for a pure doublet), which makes CCSD(T) less sure.", "ωB97M-V": 1.59, "PBE0-D3(BJ)": 1.55, "r²SCAN-D4": 1.68, "B2GP-PLYP-D3(BJ)": 1.67, "CCSD(T)": 1.64}, {"member": "RhClBr", "ωB97M-V": 3.47, "PBE0-D3(BJ)": 3.24, "r²SCAN-D4": 3.23, "B2GP-PLYP-D3(BJ)": 3.53, "CCSD(T)": 3.47}, {"member": "RhCl2Br", "note": "The methods disagree on the spin of RhCl2Br: the triplet is lower in PBE0-D3(BJ) and r²SCAN-D4, by up to 0.27 eV. The relaxed RhCl2Br is taken as the singlet in every method. The methods disagree on the spin of RhCl2Br: the quintet is lower in r²SCAN-D4, by up to 0.03 eV. The relaxed RhCl2Br is taken as the singlet in every method. Its own record has more doubts.", "ωB97M-V": 4.22, "PBE0-D3(BJ)": 4.11, "r²SCAN-D4": 3.94, "B2GP-PLYP-D3(BJ)": 3.88, "CCSD(T)": 4.11}], "agreement": {"margin": 0.05, "all methods": {"on_each_member's_sign": {"agree": 3, "disagree": 0}, "on_each_pair's_order": {"agree": 3, "disagree": 0}}, "PBE0-D3(BJ) against ωB97M-V": {"on_each_member's_sign": {"agree": 3, "disagree": 0}, "on_each_pair's_order": {"agree": 3, "disagree": 0}, "mean_difference": -0.127, "mean_absolute_difference_as_percent_of_the_mean_size": 4.1, "mean_absolute_difference_in_changes_between_members_as_percent_of_their_mean_size": 7.2}, "r²SCAN-D4 against ωB97M-V": {"on_each_member's_sign": {"agree": 3, "disagree": 0}, "on_each_pair's_order": {"agree": 3, "disagree": 0}, "mean_difference": -0.143, "mean_absolute_difference_as_percent_of_the_mean_size": 6.6, "mean_absolute_difference_in_changes_between_members_as_percent_of_their_mean_size": 14.1}, "B2GP-PLYP-D3(BJ) against ωB97M-V": {"on_each_member's_sign": {"agree": 3, "disagree": 0}, "on_each_pair's_order": {"agree": 3, "disagree": 0}, "mean_difference": -0.0667, "mean_absolute_difference_as_percent_of_the_mean_size": 5.2, "mean_absolute_difference_in_changes_between_members_as_percent_of_their_mean_size": 16.0}, "CCSD(T) against ωB97M-V": {"on_each_member's_sign": {"agree": 3, "disagree": 0}, "on_each_pair's_order": {"agree": 3, "disagree": 0}, "mean_difference": -0.02, "mean_absolute_difference_as_percent_of_the_mean_size": 1.7, "mean_absolute_difference_in_changes_between_members_as_percent_of_their_mean_size": 6.1}}}, {"quantity": "the peak of the total cross section for ionisation by electrons, in Å²", "methods_and_checks": ["The binary-encounter-Bethe (BEB) model, on PySCF's Hartree–Fock orbitals with its threshold moved to DFT's ionisation energy, or on G₀W₀'s levels from ωB97X-D3(BJ). Both have core potentials beyond Ne. On 1 measured peak cross section of a transition metal's compound, BEB on Hartree–Fock's levels is off by 0.30 Å² (2.0%), but that is too few to judge."], "members": [{"member": "RhBr", "BEB on Hartree–Fock's levels": 10.3, "BEB on G₀W₀'s levels": 11.5}, {"member": "RhClBr", "BEB on Hartree–Fock's levels": 11.8, "BEB on G₀W₀'s levels": 13.2}, {"member": "RhCl2Br", "note": "The methods disagree on the spin of RhCl2Br: the triplet is lower in PBE0-D3(BJ) and r²SCAN-D4, by up to 0.27 eV. The relaxed RhCl2Br is taken as the singlet in every method. The methods disagree on the spin of RhCl2Br: the quintet is lower in r²SCAN-D4, by up to 0.03 eV. The relaxed RhCl2Br is taken as the singlet in every method.", "BEB on Hartree–Fock's levels": 14.6, "BEB on G₀W₀'s levels": 16.7}], "agreement": {"BEB on G₀W₀'s levels against BEB on Hartree–Fock's levels": {"on_each_member's_sign": {"agree": 3, "disagree": 0}, "on_each_pair's_order": {"agree": 3, "disagree": 0}, "mean_difference": 1.57, "mean_absolute_difference_as_percent_of_the_mean_size": 12.8, "mean_absolute_difference_in_changes_between_members_as_percent_of_their_mean_size": 20.9}}}, {"quantity": "the mean static electronic polarisability, in Å³", "methods_and_checks": ["ωB97M-V without its VV10 term, in PySCF, with all electrons in x2c-TZVPPall and diffuse functions. The polarisability is the electronic part alone, from the dipole in small static fields. The check that follows covers only the members that are marked as within it. On 16 measured polarisabilities (of hydrides, halides, three metallocenes and OsO4), ωB97M-V is off by a mean of 0.31 Å³ (3.6%), which passes the limit of 6% that was set beforehand, as do its trends."], "members": [{"member": "RhBr", "ωB97M-V": 9.38}, {"member": "RhClBr", "ωB97M-V": 11.5}, {"member": "RhCl2Br", "note": "The methods disagree on the spin of RhCl2Br: the triplet is lower in PBE0-D3(BJ) and r²SCAN-D4, by up to 0.27 eV. The relaxed RhCl2Br is taken as the singlet in every method. The methods disagree on the spin of RhCl2Br: the quintet is lower in r²SCAN-D4, by up to 0.03 eV. The relaxed RhCl2Br is taken as the singlet in every method.", "ωB97M-V": 13.6}]}]}